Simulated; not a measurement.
{"material": "amorphous Ni₈₀P₂₀", "nominal_atomic_percent": {"Ni": 80, "P": 20}, "how_its_cells_were_made": "The learned potential PET-MAD-S 1.6 cooled 6 melts of about 100 atoms (starting temperature 1500 to 1800 K) at 17 to 20 K/ps, with its pressure corrected to DFT's, to 45% of their starting temperature, and then to 300 K in a few ps. VASP, in r²SCAN at one k-point, with collinear spin from a ferromagnetic start, then relaxed each glass's atoms and volume at 0 K. So fast a quench leaves more disorder than a real glass has, and the composition may really crystallise or unmix.", "cell": "Number 6 of 6. One cell's values scatter about the glass's.", "atoms_in_the_cell": {"Ni": 80, "P": 20}, "structure": {"method": "A learned potential's quench, relaxed in r²SCAN by VASP.", "cubic_cell_side_angstrom": 10.231, "positions_angstrom": {"Ni": [[1.68, 0.27, 9.35], [1.35, 6.7, 7.33], [6.34, 8.72, 5.12], [1.12, 1.09, 1.43], [3.33, 4.82, 2.64], [6.44, 4.41, 9.93], [8.84, 8.77, 6.24], [5.65, 2.16, 4.11], [8.19, 0.75, 7.79], [9.69, 3.45, 4.88], [9.39, 5.1, 1.18], [0.6, 4.26, 6.92], [2.32, 7.04, 3.06], [3.95, 8.48, 4.66], [0.36, 8.99, 2.48], [5.71, 8.15, 8.71], [4.71, 3.91, 8.21], [2.66, 1.93, 3.36], [8.19, 4.85, 7.46], [0.09, 5.56, 9.18], [2.22, 4.5, 8.73], [9.61, 6.14, 5.94], [5.93, 6.69, 0.4], [9.25, 2.43, 1.57], [3.77, 3.61, 4.79], [2.27, 8.89, 0.75], [8.45, 10.2, 1.33], [4.74, 7.16, 6.63], [4.59, 9.49, 6.95], [9.11, 1.19, 5.72], [8.72, 9.7, 3.84], [8.04, 1.94, 3.65], [2.14, 9.87, 3.81], [1.41, 1.25, 5.85], [6.97, 8.6, 2.54], [4.1, 10.21, 9.35], [1.58, 5.29, 4.78], [8.26, 7.39, 4.23], [9.08, 7.74, 0.9], [7.81, 5.1, 4.83], [0.9, 3.63, 2.76], [7.38, 5.91, 2.35], [2.99, 2.27, 9.43], [4.6, 2.84, 2.15], [3.01, 8.33, 8.51], [5.79, 4.94, 6.26], [5.77, 4.52, 3.71], [5.12, 7.05, 2.78], [3.85, 1.04, 5.45], [0.82, 3.26, 0.1], [4.09, 5.97, 4.62], [6.49, 0.82, 5.96], [6.94, 2.68, 8.25], [3.89, 4.33, 0.26], [3.2, 5.22, 6.7], [4.09, 6.18, 8.8], [8.41, 8.79, 8.81], [2.84, 2.86, 6.94], [7.24, 7.05, 6.81], [5.32, 2.22, 10.12], [7.4, 3.03, 5.82], [5.0, 8.98, 0.9], [6.22, 0.94, 1.75], [8.81, 3.59, 9.49], [9.81, 5.65, 3.61], [0.61, 7.73, 4.68], [4.54, 0.19, 3.29], [0.19, 10.09, 7.51], [1.6, 5.4, 1.03], [0.79, 2.22, 8.14], [4.87, 1.51, 7.8], [8.03, 6.32, 9.45], [0.19, 1.28, 3.62], [6.95, 3.35, 1.8], [9.59, 1.16, 9.72], [6.56, 0.16, 9.52], [3.55, 0.85, 1.21], [2.13, 9.13, 6.29], [3.56, 6.84, 0.88], [0.56, 8.19, 9.08]], "P": [[2.06, 6.63, 9.53], [0.27, 9.79, 5.13], [5.38, 5.01, 1.65], [2.81, 0.64, 7.53], [1.63, 3.15, 4.91], [8.62, 4.0, 2.99], [9.35, 7.03, 7.82], [6.81, 9.34, 7.26], [6.69, 0.22, 3.78], [5.24, 2.83, 6.2], [6.21, 6.59, 4.68], [2.53, 2.94, 1.36], [7.09, 8.53, 0.37], [3.57, 8.7, 2.47], [2.57, 7.1, 5.61], [0.37, 6.83, 2.12], [7.56, 1.96, 0.14], [9.09, 2.84, 7.27], [0.11, 9.59, 0.42], [6.15, 5.8, 8.3]]}}, "density": {"method": "The volume that VASP's r²SCAN gave after the learned potential's quench.", "known_error": "Against 31 measured amorphous metals it was 3% high on average, and its root-mean-square error in a change was 9%.", "g_per_cm3": 8.24}}